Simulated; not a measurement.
{"formula": "ZnSiP2", "space_group": "I-42d", "property": "relaxed structure and ground state", "method": {"name": "revPBE+D3", "program": "dft", "in_general": "The crystal is relaxed with density functional theory in a plane-wave PAW code, using revPBE+D3, with spin. That is revPBE, a GGA functional, with the D3(BJ) correction for dispersion forces. DFT starts from a learned potential's guess (PET-MAD or PET-OMat) where that lies near the starting structure, and from the starting structure too where the guess goes far. A few collinear magnetic orders are tried wherever a moment survives, and the relaxation keeps the starting symmetry unless such an order lowers it. All this is at 0 K, for perfectly ordered crystals, without zero-point energy, spin–orbit coupling or a Hubbard U."}, "values": {"volume_Å3_per_atom": 18.3, "density_g_per_cm3": 3.53, "formation_energy_eV_per_atom": -0.289, "band_gap_eV": 1.27, "least_direct_gap_eV": 1.27, "magnetic_order": "none"}, "structure": {"cell": {"a": 5.321, "c": 10.339}, "sites": [["Zn", "4a", 0, 0, 0], ["Si", "4b", 0, 0, 0.5], ["P", "8d", 0.266, 0.25, 0.125]], "relaxed_in": "revPBE+D3", "starting_structure": "a calculated one from the Open Quantum Materials Database", "before_relaxation": {"space_group": "I-42d", "cell": {"a": 5.412, "c": 10.493}, "sites": [["Zn", "4a", 0, 0, 0], ["Si", "4b", 0, 0, 0.5], ["P", "8d", 0.2675, 0.25, 0.125]]}}, "notes_on_the_results": {"notes": ["Relaxed ZnSiP₂: space group I-42d, 8 atoms in the primitive cell, 18.30 Å³ per atom, 3.53 g/cm³", "Neighbours: Zn has 4 P at 2.33 Å [ZnP₄ tetrahedron]. Si has 4 P at 2.23 Å [SiP₄ tetrahedron]. P has 2 Si at 2.23 Å and 2 Zn at 2.33 Å. The shortest Zn–Zn distance is 3.71 Å, Zn–Si 3.71 Å and Si–Si 3.71 Å.", "Formation energy: −0.289 eV per atom, from hcp Zn (space group P6_3/mmc), Si (space group Fd-3m) and black P (space group Cmce; measured enthalpies start from red P or else from white P, which lies higher).", "Magnetism: no moments survive from a start with parallel spins.", "Band gap (revPBE+D3): 1.27 eV, direct, at Γ."]}, "run_times": {"this_calculation": ["revPBE+D3 single point, 2 runs (8 atoms): 3 s (245 k-points) and 6 s (75 k-points, spin-polarised) on 4 vCPUs (AMD EPYC).", "revPBE+D3 relaxation (8 atoms, 75 k-points, 6 steps): 8 s on 4 vCPUs (AMD EPYC).", "revPBE+D3 single point with band energies, 2 runs (8 atoms, 75 k-points): 3 s (bands at 11 k-points) and 4 s (bands at 61 k-points) on 4 vCPUs (AMD EPYC).", "s-dftd3, D3 dispersion energies at several volumes (8 atoms): 2 s on 4 vCPUs (AMD EPYC).", "Together these used 1.7 vCPU-minutes."]}}